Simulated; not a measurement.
{"formula": "In4BiTe2", "space_group": "I4_1/amd", "property": "relaxed structure and formation energy", "method": {"name": "r²SCAN+rVV10", "program": "dft", "known_error": "On compounds with a large volume per atom in our tests, it missed measured formation enthalpies by 0.06 eV per atom and volumes by 1.7% on average. Its competing phases and elements may have used any of our builds. Put on one zero, their energies agreed within 0.13 meV per atom in nine of ten, but about one magnetic run in fifty ended in another state."}, "notes": ["A learned potential took the relaxation's first steps, and DFT finished it. No distortion of lower symmetry was looked for, except any that an order of spins or orbitals brings, so the crystal may be unstable against one.", "The values with spin–orbit coupling rest on a further run, with no atom moved. All the others leave it out.", "The hull is built from a list of measured and predicted phases of these elements, in the same method. Most of those were relaxed by a learned potential and then loosely by DFT, which in a few left the potential's cell as it was.", "Without spin–orbit coupling, which lowers free atoms of Tl, Pb, Bi and Po, the cohesive energy is too high.", "The states at the Fermi level are averaged over about 0.1 eV.", "The formation energy is relative to fcc In, rhombohedral Bi and trigonal Te.", "Our list of phases has no other structure of this formula, so none was compared."], "values": {"formation_energy_eV_per_atom": -0.139, "energy_above_hull_meV_per_atom": 124, "cohesive_energy_eV_per_atom": 2.73, "band_gap_eV": 0.0, "states_at_fermi_level_per_eV_per_atom": 0.43, "unenhanced_sommerfeld_coefficient_mJ_per_K2_per_mol_of_atoms": 1.02, "density_g_per_cm3": 6.77, "volume_Å3_per_atom": 32.35, "magnetic_order": "none", "formation_energy_with_spin_orbit_eV_per_atom": -0.135, "band_gap_with_spin_orbit_eV": 0.0, "states_at_fermi_level_with_spin_orbit_per_eV_per_atom": 0.4, "dimensions_of_bonding": 3, "is_polar": false, "nearest_neighbours_Å": {"In–Te": 3.09, "In–Bi": 3.11}, "neighbours": {"In": "3 Te (2 at 3.09 and 1 at 3.16 Å), 2 Bi at 3.11 and 3.42 Å and 2 In at 3.57 and 3.67 Å", "Bi": "8 In (4 at 3.11 and 4 at 3.42 Å)", "Te": "6 In (4 at 3.09 and 2 at 3.16 Å) [TeIn₆ octahedron, angles 71 to 109°]"}, "lowest_mixture_of_other_formulas": [{"formula": "In4Te3", "space_group": "Pnnm", "share_of_atoms": 0.667, "formation_energy_eV_per_atom": -0.377, "structure_is_from": "the Materials Project"}, {"formula": "InBi", "space_group": "F-43m", "share_of_atoms": 0.286, "formation_energy_eV_per_atom": -0.04, "structure_is_from": "the Materials Project"}, {"formula": "In", "share_of_atoms": 0.048}], "energy_above_that_mixture_meV_per_atom": 124}, "structure": {"origin_choice": 2, "cell": {"a": 9.704, "c": 9.618}, "sites": [["In", "16h", 0, 0.0661, 0.1787], ["Bi", "4a", 0, 0.75, 0.125], ["Te", "8d", 0, 0, 0.5]], "relaxed_in": "r²SCAN+rVV10", "before_relaxation": {"source": "a calculated one from the Alexandria database", "space_group": "I4_1/amd", "origin_choice": 2, "cell": {"a": 9.916, "c": 9.655}, "sites": [["In", "16h", 0, 0.0678, 0.179], ["Bi", "4a", 0, 0.75, 0.125], ["Te", "8d", 0, 0, 0.5]]}}, "notes_on_the_results": {"notes": ["Through its 3 Te, In shares edges with 3 In, and corners with 9 In (In–Te–In 87 to 180°). That count leaves out Bi.", "The InBi in the mixture lies 13 meV per atom below a measured form, which is in space group P4/nmm (COD 9008957).", "No moments survive from a start with parallel spins."]}, "run_times": {"relaxation_and_ground_state": ["The learned potential PET-MAD, first guess at the structure, which DFT may not use (14 atoms): 12 s on 4 vCPUs (AMD EPYC).", "r²SCAN+rVV10 single point, 2 runs (14 atoms): 10 s (72 k-points, light settings) and 20 s (3×3×3 k-mesh, spin-polarised) on 4 vCPUs.", "r²SCAN+rVV10 single point, 2 runs (14 atoms): 6 s (72 k-points, spin-polarised, light settings) and 13 s (192 k-points) on 16 vCPUs (AMD EPYC).", "r²SCAN+rVV10 relaxation, 2 runs (14 atoms): 8 s (45 k-points, 5 steps) and 11 s (5×5×5 k-mesh, 3 steps) on 16 vCPUs (AMD EPYC).", "r²SCAN+rVV10 single point with band energies (14 atoms, 5×5×5 k-mesh, bands at 59 k-points): 9 s on 16 vCPUs (AMD EPYC).", "r²SCAN+rVV10 single point with density of states (14 atoms, 45 k-points, 360-point k-mesh for the density of states): 26 s on 4 vCPUs (AMD EPYC).", "r²SCAN+rVV10+SOC single point with density of states (14 atoms, 45 k-points, 360-point k-mesh for the density of states): 28 s on 16 vCPUs (Intel Xeon 6975P-C).", "Together these used 25 vCPU-minutes."]}}